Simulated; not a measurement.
{"formula": "K3PuO4(OH)2·2H2O", "space_group": "P2_1/c", "property": "relaxed structure and formation energy", "method": {"name": "r²SCAN", "program": "dft", "known_error": "On compounds of Pa to Cm in our tests, with or without rVV10, it missed over 50 measured formation enthalpies by 0.07 to 0.08 eV per atom and 147 volumes by 2.2% on average."}, "notes": ["A learned potential took the relaxation's first steps, and DFT finished it. No distortion of lower symmetry was looked for, except any that an order of spins or orbitals brings, so the crystal may be unstable against one.", "The values with spin–orbit coupling rest on a further run, with no atom moved and the spins started along c. All the others leave it out. With Pa to Cm we haven't tested the coupling's effect on the formation energy against measurement, and it can differ much between functionals and between programs.", "The hull is built from a list of measured and predicted phases of these elements, in the same method. Most of those were relaxed by a learned potential and then loosely by DFT, which in a few left the potential's cell as it was.", "In our tests the cohesive energies of Th to Cm missed by up to 1 eV per atom.", "The density takes Pu's mass number as 244.", "The formation energy leaves out zero-point energy, which matters with so much hydrogen.", "A label such as K1 counts that element's sites, in the structure's order.", "The formation energy is relative to bcc K, distorted δ-Pu (not its usual form, antiferromagnetic in r²SCAN, unlike the real metal), O₂ molecules and H₂ molecules.", "The relaxed crystal is itself among the listed phases, one from the Materials Project.", "A partly filled 5f shell has several states in r²SCAN, and a calculation can end in one that is up to 0.1 eV per atom above the lowest, with another gap and another ranking of the magnetic orders.", "The moments on plutonium are the spins alone, without the orbital moment, which opposes the spin and is usually as large or larger. The real moments on plutonium, and their order, may be quite different, or they may vanish.", "Plutonium has no stable isotope, so this crystal is radioactive.", "With spin–orbit coupling a gap in r²SCAN is usually too narrow, so it needn't be nearer the real one than the gap without.", "r²SCAN can choose the wrong magnetic order, or give one to a crystal that really has none."], "caution": "Some of these results are doubtful; see the notes after them.", "structure": {"cell": {"a": 7.478, "b": 8.285, "c": 7.862, "beta": 117.03}, "sites": [["K", "2a", 0, 0, 0], ["K", "4e", 0.4156, 0.1919, 0.9549], ["Pu", "2c", 0, 0, 0.5], ["O", "4e", 0.134, 0.1943, 0.5704], ["O", "4e", 0.198, 0.5886, 0.2999], ["O", "4e", 0.1998, 0.5764, 0.9211], ["O", "4e", 0.4375, 0.5031, 0.7634], ["H", "4e", 0.1713, 0.6999, 0.3211], ["H", "4e", 0.3533, 0.5291, 0.827], ["H", "4e", 0.4287, 0.5241, 0.1349]], "relaxed_in": "r²SCAN", "before_relaxation": {"source": "a calculated one from the Materials Project", "space_group": "P2_1/c", "cell": {"a": 7.621, "b": 8.454, "c": 7.9, "beta": 116.58}, "sites": [["K", "2a", 0, 0, 0], ["K", "4e", 0.4138, 0.1907, 0.9572], ["Pu", "2c", 0, 0, 0.5], ["O", "4e", 0.1289, 0.195, 0.5764], ["O", "4e", 0.1914, 0.5914, 0.297], ["O", "4e", 0.2026, 0.5685, 0.9211], ["O", "4e", 0.446, 0.5025, 0.7661], ["H", "4e", 0.1659, 0.702, 0.3187], ["H", "4e", 0.3585, 0.5271, 0.8269], ["H", "4e", 0.4222, 0.5234, 0.1293]]}}, "values": {"formation_energy_eV_per_atom": -1.68, "energy_above_hull_meV_per_atom": 18, "cohesive_energy_eV_per_atom": 4.04, "band_gap_eV": 2.01, "gap_is_direct": false, "least_direct_gap_eV": 2.09, "density_g_per_cm3": 3.79, "volume_Å3_per_atom": 12.05, "magnetic_order": "ferromagnetic", "kind_of_order_is_decided_in_this_method": false, "net_moment_μB_per_formula_unit": 1.0, "formation_energy_with_spin_orbit_eV_per_atom": -1.711, "band_gap_with_spin_orbit_eV": 1.67, "dimensions_of_bonding": 3, "is_polar": false, "nearest_neighbours_Å": {"O–H": 0.97, "Pu–O": 1.84, "K–O": 2.69}, "neighbours": {"K1": "8 O at 2.69 to 3.02 Å", "K2": "9 O at 2.78 to 3.22 Å [1 more O at 3.53 Å]", "Pu": "6 O (2 at 1.84, 2 at 1.96 and 2 at 2.26 Å) [PuO₆ octahedron, uneven bonds]", "O1": "1 Pu at 1.84 Å and 3 K (1 at 2.69, 1 at 2.79 and 1 at 2.81 Å)", "O2": "1 H at 0.97 Å, 1 Pu at 2.26 Å and 3 K (1 at 2.71 and 2 at 2.78 Å)", "O3": "1 H at 1.67 Å (bonded to another atom), 1 Pu at 1.96 Å and 2 K at 3.02 and 3.22 Å", "O4": "2 H at 0.98 and 0.99 Å (107° apart) and 5 K at 2.86 to 3.21 Å", "H1 and H3": "1 O at 0.97 to 0.98 Å, facing 1 O at 1.82 to 1.99 Å (O–H···O 163 to 171°)", "H2": "1 O at 0.99 Å, facing 1 O at 1.67 Å (O–H···O 176°)"}, "shortest_distances_of_other_pairs_Å": {"K–K": 3.37, "K–Pu": 3.86}, "lowest_mixture_of_other_formulas": [{"formula": "KOH·H2O", "space_group": "P2_1/c", "share_of_atoms": 0.667, "formation_energy_eV_per_atom": -1.302, "structure_is_from": "the Materials Project"}, {"formula": "K2Pu2O7", "space_group": "P-1", "share_of_atoms": 0.306, "formation_energy_eV_per_atom": -2.639, "structure_is_by_analogy": true}, {"formula": "O2", "space_group": "C2/m", "share_of_atoms": 0.028, "formation_energy_eV_per_atom": -0.028, "structure_is_from": "the Materials Project"}], "energy_above_that_mixture_meV_per_atom": -5}, "notes_on_the_results": {"notes": ["The lowest orders that were compared lie within 1 meV per magnetic atom of each other, so in this method the crystal would order only below about 10 K, if at all, unless other pairs of spins couple more strongly.", "The crystal lies 18 meV per atom above another structure of this formula, one from the Materials Project in space group P2_1/c too but with its atoms arranged differently. That structure has a formation energy of −1.698 eV per atom and 12.1 Å³ per atom, and is listed with 36 atoms in its primitive cell. On its own mesh of k-points, that structure's gap is 2.3 eV in r²SCAN (a full calculation may find another magnetic order, and a gap that differs by about 1 eV).", "The magnetic order is undecided, since the lowest states are too close to rank with confidence.", "The gap depends on the order: in r²SCAN and on the same k-points, another state, with opposed spins and no net moment, has a gap that is 0.07 eV wider.", "The band gap runs from the top of the valence bands at the zone-boundary point k = (0.5, 0, 0) in the minority spin to the bottom of the conduction bands at the zone-boundary point k = (0.5, 0, 0) in the other. The least direct gap within one spin lies at the zone-boundary point k = (0.5, 0, 0). r²SCAN puts the filled 5f levels of plutonium too high and the empty ones too low, so the real gap may be much wider than r²SCAN's, as it was by 1.5 to 2 eV in our tests of three dioxides. Here k is in the reciprocal axes of the conventional cell."]}, "run_times": {"relaxation_and_ground_state": ["The learned potential PET-OMat, first guess at the structure, which DFT may not use (36 atoms): 10 s on 4 vCPUs (AMD EPYC).", "r²SCAN single point, 18 runs (spin-polarised): from 17 s (36 atoms, 24 k-points, light settings) to 92 s (72 atoms, 12 k-points, light settings) on 16 vCPUs, summing to 13 min.", "r²SCAN single point (36 atoms, 3×3×3 k-mesh, light settings): 17 s on 4 vCPUs (AMD EPYC).", "r²SCAN relaxation (36 atoms, 3×3×3 k-mesh, spin-polarised, 7 steps): 2.3 min on 16 vCPUs (Intel Xeon).", "r²SCAN single point with band energies, 4 runs (36 atoms, spin-polarised): from 24 s (16 k-points, bands at 12 k-points) to 1.7 min (90 k-points, bands at 17 k-points) on 16 vCPUs, summing to 4.2 min.", "r²SCAN+SOC single point with band energies, 2 runs (36 atoms, 16 k-points): 1.8 min (bands at 12 k-points) and 18 min (with a search for the band edges over many further k-points) on 16 vCPUs (AMD EPYC).", "Together these used 10 vCPU-hours."]}}